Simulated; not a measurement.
{"formula": "FeSi4As4", "space_group": "P1", "property": "spin–orbit splittings at the band edges", "method": {"name": "r²SCAN with spin–orbit coupling", "program": "dft", "known_error": "In our tests on 11 semiconductors with no atom heavier than tellurium, r²SCAN's split-off energies were typically 5% under the measured ones (in Carrier and Wei, arXiv:cond-mat/0403409), while its gaps are usually too narrow, and its spin splittings have had only one test against measurement (Sakano et al., arXiv:1205.3005)."}, "notes": ["The bands, and so the gap, were made self-consistent with spin–orbit coupling, with no atom moved.", "Coordinates of k are in the reciprocal axes of the conventional cell.", "The remaining notes are on the crystal's structure and ground state.", "r²SCAN puts the magnetic metals Cr, Fe and Co too low in energy beside many of their compounds, so one that has been made can seem unstable, most of all where that element is among its competing phases.", "The gap in r²SCAN is typically 20 to 30% too narrow, by our tests."], "values": {"r²SCAN_gap_without_the_coupling_eV": 1.19, "r²SCAN_gap_with_the_coupling_eV": 1.17, "valence_top_at": "near k = (0.03, 0.03, 0.01)", "conduction_bottom_at": "near k = (0.06, 0.44, 0.5)", "valence_spin_splitting_meV": 7, "valence_spin_splitting_coefficient_α_eV_Å": 0.15, "conduction_spin_splitting_meV": 3}, "structure": {"cell": {"a": 5.073, "b": 5.781, "c": 6.3, "alpha": 85.16, "beta": 68.42, "gamma": 70.17}, "sites": [["Fe", "1a", 0, 0, 0], ["Si", "1a", 0.2402, 0.3536, 0.4351], ["Si", "1a", 0.3345, 0.6206, 0.8926], ["Si", "1a", 0.6936, 0.7943, 0.2132], ["Si", "1a", 0.8551, 0.98, 0.7082], ["As", "1a", 0.1617, 0.0223, 0.3142], ["As", "1a", 0.3335, 0.2321, 0.7744], ["As", "1a", 0.6372, 0.4163, 0.1194], ["As", "1a", 0.7621, 0.6573, 0.5694]], "relaxed_in": "r²SCAN", "starting_structure": "a calculated one from the Alexandria database"}, "ground_state": {"method": "r²SCAN", "program": "dft", "energy_above_hull_meV_per_atom": 82, "magnetic_order": "none"}, "notes_on_the_results": {"notes": ["Without the coupling, neither edge is a threefold level that lies clear of the other bands, so no split-off energy is given.", "Spins at the valence edge: the band's two branches lie 6.8 meV apart. The edge lies 0.045 Å⁻¹ from Γ, where time reversal makes them meet, and 1.6 meV higher than the band there. Near Γ they part by 2αk, with a linear coefficient α of 0.15 eV Å roughly along [2 −1 0] and next to nothing across it. The edge's offset is partly in a direction with less splitting, and parts the levels only as 0.021 Å⁻¹ would at the largest α. The spins keep mostly to one axis, roughly along [1 1 −3]. Their component along it makes up 98% of their squared length, with each direction of k weighted by its splitting squared. Rashba's pattern makes up 60% of the spins' squared length, with the same weights.", "Spins at the conduction edge: the band's two branches lie 2.6 meV apart. The edge lies 0.131 Å⁻¹ from the zone-boundary point k = (0, 0.5, −0.5), where time reversal makes them meet, and 5.9 meV lower than the band there. That is more than the splitting, so the edge has been moved by something else, and no linear coefficient describes it. Close to that point the band's branches part by 2αk, with α of 0.07 eV Å roughly along [1 1 −2] and next to nothing across it, which doesn't count as the edge's."]}, "run_times": {"this_property": ["r²SCAN+SOC single point with band energies (9 atoms, 75 k-points, with a search for the band edges over many further k-points): 31 s on 16 vCPUs (AMD EPYC)."]}}